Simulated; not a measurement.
{"formula": "Na3BaAs2", "space_group": "Immm", "property": "effective masses", "method": {"name": "r²SCAN+rVV10 without spin–orbit coupling or phonons, as the bare bands' conductivity masses, averaged over each edge's carriers at 300 K", "program": "The DFT code and BoltzTraP2 26.3.1", "known_error": "In our tests against HSE06 with spin–orbit coupling, r²SCAN's mean masses were 8% off for the electrons of 12 semiconductors and 13% off for the holes of nine, which were mostly too light."}, "notes": ["A carrier's mass is the harmonic mean over directions.", "The distance to the next band is the least at one k-point, among the states within 0.1 eV of the edge.", "Coordinates of k are in the reciprocal axes of the conventional cell.", "The remaining notes are on the crystal's structure and ground state.", "The gap in r²SCAN+rVV10 is typically 20 to 30% too narrow, by our tests."], "structure": {"cell": {"a": 4.762, "b": 8.958, "c": 15.134}, "sites": [["Na", "4g", 0, 0.3409, 0], ["Na", "8l", 0, 0.1883, 0.336], ["Ba", "4i", 0, 0, 0.1362], ["As", "4h", 0, 0.3619, 0.5], ["As", "4j", 0.5, 0, 0.3069]], "relaxed_in": "r²SCAN+rVV10", "starting_structure": "a calculated one from the Alexandria database"}, "values": {"electron_mass_mₑ": 0.6, "electron_masses_by_direction_mₑ": {"along c": 0.34, "along b": 0.74, "along a": 1.3}, "electron_density_of_states_mass_mₑ": 1.0, "effective_density_of_conduction_states_at_300_K_per_cm3": 2.5e+19, "conduction_bottom_at": "near k = (0, 0.33, 0)", "distance_to_the_next_conduction_band_eV": 0.4, "hole_mass_mₑ": 0.84, "hole_masses_by_direction_mₑ": {"along a": 0.38, "along b": 2.0, "along c": 2.2}, "hole_density_of_states_mass_mₑ": 2.0, "effective_density_of_valence_states_at_300_K_per_cm3": 7.3e+19, "valence_top_at": "near k = (0, 0.33, 0)", "distance_to_the_next_valence_band_eV": 0.0}, "ground_state": {"method": "r²SCAN+rVV10", "program": "dft", "energy_above_hull_meV_per_atom": 31, "magnetic_order": "none"}, "run_times": {"this_property": ["r²SCAN+rVV10 single point with band energies, 6 runs (12 atoms, 45 k-points): from 7 s (bands at 42 k-points) to 27 s (bands at 320 k-points) on 16 vCPUs, summing to 86 s.", "r²SCAN+rVV10 single point with band energies (12 atoms, 45 k-points, bands at 1 k-point): 8 s on 4 vCPUs (Intel Xeon).", "BoltzTraP2, band interpolation and Boltzmann transport (12 atoms, 7 bands, 722 irreducible k-points): 18 s on 4 vCPUs (AMD EPYC).", "Together these used 25 vCPU-minutes."]}}